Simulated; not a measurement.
{"formula": "KMo3O9", "space_group": "C2/m", "property": "relaxed structure and ground state", "method": {"name": "LDA", "program": "dft", "in_general": "The crystal is relaxed with density functional theory in a plane-wave PAW code, using LDA, the local density approximation, with spin. DFT starts from a learned potential's guess (PET-MAD or PET-OMat) where that lies near the starting structure, and from the starting structure too where the guess goes far. A few collinear magnetic orders are tried wherever a moment survives, and the relaxation keeps the starting symmetry unless such an order lowers it. All this is at 0 K, for perfectly ordered crystals, without zero-point energy, spin–orbit coupling, a Hubbard U or long-range dispersion forces.", "caveats": ["Its PAW files were made for PBE, and in tests two programs' LDA formation energies typically differed by 0.01 eV per atom, and by 0.02 in oxides."]}, "structure": {"cell": {"a": 13.888, "b": 7.622, "c": 6.281, "beta": 92.33}, "sites": [["K", "4i", 0.1859, 0, 0.8409], ["Mo", "4i", 0.3749, 0, 0.358], ["Mo", "8j", 0.0625, 0.2403, 0.2686], ["O", "4g", 0, 0.2405, 0], ["O", "4i", 0.0422, 0, 0.2957], ["O", "4i", 0.2684, 0, 0.4818], ["O", "4i", 0.3473, 0, 0.0926], ["O", "4i", 0.4595, 0, 0.6911], ["O", "8j", 0.0845, 0.2615, 0.5909], ["O", "8j", 0.1783, 0.2423, 0.2]], "relaxed_in": "LDA", "starting_structure": "a measured one from the Crystallography Open Database", "before_relaxation": {"space_group": "C2/m", "cell": {"a": 14.299, "b": 7.737, "c": 6.394, "beta": 92.62}, "sites": [["K", "4i", 0.183, 0, 0.8351], ["Mo", "4i", 0.377, 0, 0.3594], ["Mo", "8j", 0.0601, 0.2396, 0.269], ["O", "4g", 0, 0.2415, 0], ["O", "4i", 0.0401, 0, 0.2951], ["O", "4i", 0.2739, 0, 0.4824], ["O", "4i", 0.3473, 0, 0.0967], ["O", "4i", 0.4615, 0, 0.6897], ["O", "8j", 0.0835, 0.2622, 0.5911], ["O", "8j", 0.1726, 0.2412, 0.2037]]}}, "values": {"volume_Å3_per_atom": 12.77, "density_g_per_cm3": 4.71, "formation_energy_eV_per_atom": -2.288, "band_gap_eV": 0.71, "least_direct_gap_eV": 0.78, "magnetic_order": "none"}, "measured": ["Measured at an unlisted temperature: a = 14.299 Å, b = 7.737 Å, c = 6.394 Å and β = 92.62° (Zeitschrift für Naturforschung B 32, 365, 1977; COD 7221173). The relaxed volume is 6.0% smaller. In the measured cell, the relaxed fractional coordinates put every atom within 0.09 Å of its measured place."], "notes_on_the_results": {"notes": ["Relaxed KMo₃O₉: space group C2/m, 26 atoms in the primitive cell, 12.77 Å³ per atom, 4.71 g/cm³", "Neighbours: K has 11 O at 2.57 to 3.35 Å [1 more O at 3.55 Å]. Mo1 has 6 O (2 at 1.70, 2 at 1.93 and 2 at 2.33 to 2.36 Å, the nearest two 106° apart) [MoO₆ octahedron, uneven bonds, angles 70 to 106°]. Mo2 has 6 O at 1.68 to 2.26 Å [MoO₆ octahedron, uneven bonds, angles 73 to 101°]. O1 has 2 Mo at 1.87 Å (180° apart) and 2 K at 3.35 Å. O2 has 2 Mo at 1.86 Å (159° apart) and 1 K at 3.25 Å. O3 and O4 have 1 Mo at 1.70 Å and 1 K at 2.57 to 2.69 Å. O5 has 4 Mo (2 at 2.02, 1 at 2.33 and 1 at 2.36 Å, the nearest two 157° apart). O6 has 3 Mo (1 at 1.93, 1 at 2.04 and 1 at 2.26 Å) and 1 K at 2.87 Å. O7 has 1 Mo at 1.68 Å and 2 K at 2.74 and 2.92 Å. The shortest Mo–Mo distance is 3.16 Å and K–Mo 3.73 Å.", "Formation energy: −2.288 eV per atom, from bcc K (space group Im-3m), bcc Mo (space group Im-3m) and O₂ molecules.", "Magnetism: no moments. No lower state came from starting with parallel or opposed spins.", "Band gap (LDA): 0.71 eV, indirect, from the zone-boundary point k = (0.5, 0.5, 0) to a point near k = (0.19, 0.49, −0.3). The least direct gap is 0.78 eV, at a point near k = (0.06, 0.5, −0.08). Here k is in the reciprocal axes of the conventional cell."]}, "run_times": {"this_calculation": ["The learned potential PET-MAD, first guess at the structure, which DFT may not use (26 atoms): 11 s on 4 vCPUs (Intel Xeon).", "LDA single point, 3 runs (26 atoms): from 12 s (24 k-points, light settings) to 28 s (24 k-points, spin-polarised, light settings) on 4 vCPUs (AMD EPYC), summing to 56 s.", "LDA single point (26 atoms, 120 k-points): 6 s on 16 vCPUs (AMD EPYC).", "LDA relaxation (26 atoms, 30 k-points, 10 steps): 9 s on 16 vCPUs (AMD EPYC).", "LDA single point with band energies, 3 runs (26 atoms, 80 k-points): from 5 s (bands at 15 k-points) to 34 s (bands at 52 k-points) on 16 vCPUs, summing to 51 s.", "Together these used 22 vCPU-minutes."]}}